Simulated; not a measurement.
{"formula": "Ca2MoF8", "space_group": "C2/m", "property": "Bader charges", "method": {"name": "r²SCAN+U (U = 2.7 eV on Mo), with Bader's analysis of the density", "program": "our DFT code", "known_error": "In our tests on over 100 crystals, our DFT code's and VASP's mean charges of an element differed by 0.01 e in the median, and by about 0.3 e at most, in perchlorates, where our DFT code's match a calculation with all the electrons."}, "notes": ["Sites are numbered by element in the order of the structure's list, and are given only where an element's atoms differ by 0.05 e or more.", "A Bader charge is not an oxidation state: in a salt it's usually smaller, and in an alloy it also counts how the atoms share the space.", "Our own script averages the atoms' charges, and gives any maximum of the density on a bond between two like atoms of a non-metal or metalloid to those atoms.", "The remaining notes are on the crystal's structure and ground state.", "The gap in r²SCAN+U may be too narrow, but a U on Mo or W can also open a gap in a crystal that is really a metal.", "r²SCAN+U can choose the wrong magnetic order, or give one to a crystal that really has none."], "caution": "The crystal's structure or ground state is in some doubt; see the notes after the results.", "values": {"mean_charges_e": {"Ca": 1.7, "Mo": 2.65, "F": -0.76}, "charges_of_unlike_sites_e": {"F1": -0.72, "F2": -0.76, "F3": -0.83, "F4": -0.71}, "mean_basin_volumes_Å3": {"Ca": 11.8, "Mo": 10.4, "F": 15.0}}, "structure": {"cell": {"a": 11.343, "b": 3.664, "c": 8.031, "beta": 105.85}, "sites": [["Ca", "4i", 0.2368, 0, 0.6888], ["Mo", "2a", 0, 0, 0], ["F", "4i", 0.0812, 0, 0.8103], ["F", "4i", 0.184, 0, 0.1275], ["F", "4i", 0.329, 0, 0.4687], ["F", "4i", 0.4497, 0, 0.8579]], "relaxed_in": "r²SCAN+U (U = 2.7 eV on Mo)", "starting_structure": "a calculated one from the Alexandria database"}, "ground_state": {"method": "r²SCAN+U", "program": "our DFT code", "energy_above_hull_meV_per_atom": 71, "magnetic_order": "ferromagnetic", "kind_of_order_is_decided_in_this_method": false}, "notes_on_the_results": {"notes": ["The basins leave out 4% of the cell, where the density is under 0.001 electrons per bohr³.", "The remaining notes are on the crystal's structure and ground state.", "The magnetic order is undecided, since the lowest states are too close to rank with confidence.", "The gap depends on the order: in r²SCAN+U and on the same k-points, another state, with opposed spins and no net moment, has a gap that is 0.07 eV wider.", "A U works against bonds between atoms of Mo or W, and favours moments in their place. In this crystal, atoms of Mo or W have moments, and their polyhedra share edges or faces. Not all such neighbours really bond. But if these do, their moments, their couplings and the gap may be false, and a form with shorter bonds may be more stable."]}, "run_times": {"this_property": ["Our DFT code, r²SCAN+U single point with Bader charges (11 atoms, 240 k-points, spin-polarised): 17 s on 16 vCPUs (AMD EPYC)."]}}